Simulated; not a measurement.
{"series": "The ions of MoCp(CO)X, in the gas", "what_changes": "the ligand X", "about": "These values are gathered from the members' own records, and the series may have further members that aren't given here. A pair of members is compared in the methods that have both. The methods disagree on it if two put it in opposite orders, each by more than any stated margin, and it's otherwise too close to tell if one is within that margin. Signs are counted likewise. A percentage is null where the mean size is within the margin. Agreement between methods doesn't show that they're right.", "quantities": [{"quantity": "the vertical ionisation energy, in eV", "methods_and_checks": ["Single points in PySCF, in a triple-zeta basis with diffuse functions (quadruple zeta for CCSD(T)), on ωB97X-D3(BJ) structures, with a shared spin–orbit shift and, unless the value is vertical, zero-point energy. A member may never have been made. The check that follows covers only the members that are marked as within it. On 24 measured vertical ionisation energies of transition metals' compounds (d⁰ and d¹⁰ halides and oxides, metallocenes and two carbonyls), ωB97M-V is off by a mean of 0.22 eV (2.3%), which passes the limit of 5% that was set beforehand, as do its trends."], "members": [{"member": "MoCp(allyl)(CO) (X = allyl, allyl)", "note": "The triplet of MoCp(allyl)(CO) lies too close to its singlet to be sure of its spin.", "ωB97M-V": 6.86, "PBE0-D3(BJ)": 6.84, "r²SCAN-D4": 6.85, "B2GP-PLYP-D3(BJ)": 6.97}, {"member": "MoCpH(CO) (X = H)", "ωB97M-V": 6.87, "PBE0-D3(BJ)": 6.85, "r²SCAN-D4": 6.84, "B2GP-PLYP-D3(BJ)": 6.99, "CCSD(T)": 6.97}, {"member": "MoCpMe(CO) (X = Me)", "note": "The methods disagree on the spin of MoCpMe(CO): the singlet is lower in B2GP-PLYP-D3(BJ), by up to 0.05 eV. The relaxed MoCpMe(CO) is taken as the triplet in every method.", "ωB97M-V": 7.0, "PBE0-D3(BJ)": 6.97, "r²SCAN-D4": 6.99, "B2GP-PLYP-D3(BJ)": 7.08, "CCSD(T)": 7.06}, {"member": "MoCpCl(CO) (X = Cl)", "ωB97M-V": 7.33, "PBE0-D3(BJ)": 7.4, "r²SCAN-D4": 7.38, "B2GP-PLYP-D3(BJ)": 7.32, "CCSD(T)": 7.34}], "agreement": {"margin": 0.05, "all methods": {"on_each_member's_sign": {"agree": 4, "disagree": 0}, "on_each_pair's_order": {"agree": 5, "disagree": 0, "too_close_to_tell": 1}}, "PBE0-D3(BJ) against ωB97M-V": {"on_each_member's_sign": {"agree": 4, "disagree": 0}, "on_each_pair's_order": {"agree": 5, "disagree": 0, "too_close_to_tell": 1}, "mean_difference": 0.0, "mean_absolute_difference_as_percent_of_the_mean_size": 0.5, "mean_absolute_difference_in_changes_between_members_as_percent_of_their_mean_size": 19.5}, "r²SCAN-D4 against ωB97M-V": {"on_each_member's_sign": {"agree": 4, "disagree": 0}, "on_each_pair's_order": {"agree": 5, "disagree": 0, "too_close_to_tell": 1}, "mean_difference": 0.0, "mean_absolute_difference_as_percent_of_the_mean_size": 0.4, "mean_absolute_difference_in_changes_between_members_as_percent_of_their_mean_size": 15.6}, "B2GP-PLYP-D3(BJ) against ωB97M-V": {"on_each_member's_sign": {"agree": 4, "disagree": 0}, "on_each_pair's_order": {"agree": 5, "disagree": 0, "too_close_to_tell": 1}, "mean_difference": 0.075, "mean_absolute_difference_as_percent_of_the_mean_size": 1.1, "mean_absolute_difference_in_changes_between_members_as_percent_of_their_mean_size": 27.3}, "CCSD(T) against ωB97M-V": {"on_each_member's_sign": {"agree": 3, "disagree": 0}, "on_each_pair's_order": {"agree": 3, "disagree": 0}, "mean_difference": 0.0567, "mean_absolute_difference_as_percent_of_the_mean_size": 0.8, "mean_absolute_difference_in_changes_between_members_as_percent_of_their_mean_size": 19.6}}}, {"quantity": "the adiabatic ionisation energy, in eV", "methods_and_checks": ["Single points in PySCF, in a triple-zeta basis with diffuse functions (quadruple zeta for CCSD(T)), on ωB97X-D3(BJ) structures, with a shared spin–orbit shift and, unless the value is vertical, zero-point energy. A member may never have been made. Each ion has the lowest form that any start reached. Other isomers weren't searched for, and may lie lower. The check that follows covers only the members that are marked as within it. On 23 measured adiabatic ionisation energies of transition metals' compounds (small oxides, carbonyls, Cp compounds and three monofluorides), ωB97M-V is off by a mean of 0.22 eV (2.9%), which passes the limit of 5% that was set beforehand, as do its trends."], "members": [{"member": "MoCp(allyl)(CO) (X = allyl, allyl)", "note": "The triplet of MoCp(allyl)(CO) lies too close to its singlet to be sure of its spin.", "ωB97M-V": 6.22, "PBE0-D3(BJ)": 6.23, "r²SCAN-D4": 6.27, "B2GP-PLYP-D3(BJ)": 6.36}, {"member": "MoCpH(CO) (X = H)", "ωB97M-V": 6.66, "PBE0-D3(BJ)": 6.68, "r²SCAN-D4": 6.72, "B2GP-PLYP-D3(BJ)": 6.8, "CCSD(T)": 6.77}, {"member": "MoCpMe(CO) (X = Me)", "note": "The methods disagree on the spin of MoCpMe(CO): the singlet is lower in B2GP-PLYP-D3(BJ), by up to 0.05 eV. The relaxed MoCpMe(CO) is taken as the triplet in every method.", "ωB97M-V": 6.21, "PBE0-D3(BJ)": 6.23, "r²SCAN-D4": 6.29, "B2GP-PLYP-D3(BJ)": 6.14, "CCSD(T)": 6.2}, {"member": "MoCpCl(CO) (X = Cl)", "note": "The quartet of MoCpCl(CO)⁺ lies too close to its doublet to be sure of its spin.", "ωB97M-V": 6.9, "PBE0-D3(BJ)": 6.94, "r²SCAN-D4": 6.97, "B2GP-PLYP-D3(BJ)": 6.85, "CCSD(T)": 6.89}], "agreement": {"margin": 0.05, "all methods": {"on_each_member's_sign": {"agree": 4, "disagree": 0}, "on_each_pair's_order": {"agree": 4, "disagree": 0, "too_close_to_tell": 2}}, "PBE0-D3(BJ) against ωB97M-V": {"on_each_member's_sign": {"agree": 4, "disagree": 0}, "on_each_pair's_order": {"agree": 5, "disagree": 0, "too_close_to_tell": 1}, "mean_difference": 0.0225, "mean_absolute_difference_as_percent_of_the_mean_size": 0.3, "mean_absolute_difference_in_changes_between_members_as_percent_of_their_mean_size": 3.6}, "r²SCAN-D4 against ωB97M-V": {"on_each_member's_sign": {"agree": 4, "disagree": 0}, "on_each_pair's_order": {"agree": 5, "disagree": 0, "too_close_to_tell": 1}, "mean_difference": 0.065, "mean_absolute_difference_as_percent_of_the_mean_size": 1.0, "mean_absolute_difference_in_changes_between_members_as_percent_of_their_mean_size": 4.0}, "B2GP-PLYP-D3(BJ) against ωB97M-V": {"on_each_member's_sign": {"agree": 4, "disagree": 0}, "on_each_pair's_order": {"agree": 4, "disagree": 0, "too_close_to_tell": 2}, "mean_difference": 0.04, "mean_absolute_difference_as_percent_of_the_mean_size": 1.5, "mean_absolute_difference_in_changes_between_members_as_percent_of_their_mean_size": 32.7}, "CCSD(T) against ωB97M-V": {"on_each_member's_sign": {"agree": 3, "disagree": 0}, "on_each_pair's_order": {"agree": 3, "disagree": 0}, "mean_difference": 0.03, "mean_absolute_difference_as_percent_of_the_mean_size": 0.7, "mean_absolute_difference_in_changes_between_members_as_percent_of_their_mean_size": 17.4}}}, {"quantity": "the adiabatic electron affinity, in eV", "methods_and_checks": ["Single points in PySCF, in a triple-zeta basis with diffuse functions (quadruple zeta for CCSD(T)), on ωB97X-D3(BJ) structures, with a shared spin–orbit shift and, unless the value is vertical, zero-point energy. A member may never have been made. Each ion has the lowest form that any start reached. Other isomers weren't searched for, and may lie lower. The check that follows covers only the members that are marked as within it. On 36 measured adiabatic electron affinities of transition metals' compounds (mostly oxides and carbonyls, with only two halides), ωB97M-V is off by a mean of 0.20 eV (9.8%), which passes the limit of 12% that was set beforehand, as do its trends."], "members": [{"member": "MoCp(allyl)(CO) (X = allyl, allyl)", "note": "The triplet of MoCp(allyl)(CO) lies too close to its singlet to be sure of its spin.", "ωB97M-V": 1.24, "PBE0-D3(BJ)": 1.31, "r²SCAN-D4": 1.4, "B2GP-PLYP-D3(BJ)": 1.34}, {"member": "MoCpH(CO) (X = H)", "note": "The quartet of MoCpH(CO)⁻ lies too close to its doublet to be sure of its spin. ", "ωB97M-V": 1.27, "PBE0-D3(BJ)": 1.35, "r²SCAN-D4": 1.42, "B2GP-PLYP-D3(BJ)": 1.38, "CCSD(T)": 1.39}, {"member": "MoCpMe(CO) (X = Me)", "note": "The methods disagree on the spin of MoCpMe(CO): the singlet is lower in B2GP-PLYP-D3(BJ), by up to 0.05 eV. The relaxed MoCpMe(CO) is taken as the triplet in every method. ", "ωB97M-V": 1.18, "PBE0-D3(BJ)": 1.23, "r²SCAN-D4": 1.23, "B2GP-PLYP-D3(BJ)": 1.48, "CCSD(T)": 1.41}, {"member": "MoCpCl(CO) (X = Cl)", "ωB97M-V": 1.47, "PBE0-D3(BJ)": 1.49, "r²SCAN-D4": 1.49, "B2GP-PLYP-D3(BJ)": 1.73, "CCSD(T)": 1.63}], "agreement": {"margin": 0.05, "all methods": {"on_each_member's_sign": {"agree": 4, "disagree": 0}, "on_each_pair's_order": {"agree": 3, "disagree": 2, "too_close_to_tell": 1}}, "PBE0-D3(BJ) against ωB97M-V": {"on_each_member's_sign": {"agree": 4, "disagree": 0}, "on_each_pair's_order": {"agree": 5, "disagree": 0, "too_close_to_tell": 1}, "mean_difference": 0.055, "mean_absolute_difference_as_percent_of_the_mean_size": 4.3, "mean_absolute_difference_in_changes_between_members_as_percent_of_their_mean_size": 22.2}, "r²SCAN-D4 against ωB97M-V": {"on_each_member's_sign": {"agree": 4, "disagree": 0}, "on_each_pair's_order": {"agree": 5, "disagree": 0, "too_close_to_tell": 1}, "mean_difference": 0.095, "mean_absolute_difference_as_percent_of_the_mean_size": 7.4, "mean_absolute_difference_in_changes_between_members_as_percent_of_their_mean_size": 57.8}, "B2GP-PLYP-D3(BJ) against ωB97M-V": {"on_each_member's_sign": {"agree": 4, "disagree": 0}, "on_each_pair's_order": {"agree": 3, "disagree": 2, "too_close_to_tell": 1}, "mean_difference": 0.193, "mean_absolute_difference_as_percent_of_the_mean_size": 14.9, "mean_absolute_difference_in_changes_between_members_as_percent_of_their_mean_size": 83.3}, "CCSD(T) against ωB97M-V": {"on_each_member's_sign": {"agree": 3, "disagree": 0}, "on_each_pair's_order": {"agree": 2, "disagree": 0, "too_close_to_tell": 1}, "mean_difference": 0.17, "mean_absolute_difference_as_percent_of_the_mean_size": 13.0, "mean_absolute_difference_in_changes_between_members_as_percent_of_their_mean_size": 37.9}}}, {"quantity": "the peak of the total cross section for ionisation by electrons, in Å²", "methods_and_checks": ["The binary-encounter-Bethe (BEB) model, on PySCF's Hartree–Fock orbitals with its threshold moved to DFT's ionisation energy, or on G₀W₀'s levels from ωB97X-D3(BJ). Both have core potentials beyond Ne. On 1 measured peak cross section of a transition metal's compound, BEB on Hartree–Fock's levels is off by 0.30 Å² (2.0%), but that is too few to judge."], "members": [{"member": "MoCp(allyl)(CO) (X = allyl, allyl)", "note": "The triplet of MoCp(allyl)(CO) lies too close to its singlet to be sure of its spin.", "BEB on Hartree–Fock's levels": 26.6, "BEB on G₀W₀'s levels": 30.7}, {"member": "MoCpH(CO) (X = H)", "BEB on Hartree–Fock's levels": 19.9, "BEB on G₀W₀'s levels": 22.9}, {"member": "MoCpMe(CO) (X = Me)", "note": "The methods disagree on the spin of MoCpMe(CO): the singlet is lower in B2GP-PLYP-D3(BJ), by up to 0.05 eV. The relaxed MoCpMe(CO) is taken as the triplet in every method.", "BEB on Hartree–Fock's levels": 21.1, "BEB on G₀W₀'s levels": 25.1}, {"member": "MoCpCl(CO) (X = Cl)", "BEB on Hartree–Fock's levels": 20.8, "BEB on G₀W₀'s levels": 24.3}], "agreement": {"BEB on G₀W₀'s levels against BEB on Hartree–Fock's levels": {"on_each_member's_sign": {"agree": 4, "disagree": 0}, "on_each_pair's_order": {"agree": 6, "disagree": 0}, "mean_difference": 3.65, "mean_absolute_difference_as_percent_of_the_mean_size": 16.5, "mean_absolute_difference_in_changes_between_members_as_percent_of_their_mean_size": 18.6}}}, {"quantity": "the mean static electronic polarisability, in Å³", "methods_and_checks": ["ωB97M-V without its VV10 term, in PySCF, with all electrons in x2c-TZVPPall and diffuse functions. The polarisability is the electronic part alone, from the dipole in small static fields. The check that follows covers only the members that are marked as within it. On 16 measured polarisabilities (of hydrides, halides, three metallocenes and OsO4), ωB97M-V is off by a mean of 0.31 Å³ (3.6%), which passes the limit of 6% that was set beforehand, as do its trends."], "members": [{"member": "MoCp(allyl)(CO) (X = allyl, allyl)", "note": "The triplet of MoCp(allyl)(CO) lies too close to its singlet to be sure of its spin.", "ωB97M-V": 21.1}, {"member": "MoCpH(CO) (X = H)", "ωB97M-V": 16.2}, {"member": "MoCpMe(CO) (X = Me)", "note": "The methods disagree on the spin of MoCpMe(CO): the singlet is lower in B2GP-PLYP-D3(BJ), by up to 0.05 eV. The relaxed MoCpMe(CO) is taken as the triplet in every method.", "ωB97M-V": 18.4}, {"member": "MoCpCl(CO) (X = Cl)", "ωB97M-V": 18.0}]}]}